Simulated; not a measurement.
{"formula": "Ba4As2O", "space_group": "I4/mmm", "property": "Raman spectrum", "method": {"name": "harmonic modes at Γ, from force constants by displacements in r²SCAN+rVV10, and Born charges and Raman tensors by perturbation theory in r²SCAN, with Placzek's formula for a powder's areas at 532 nm and 300 K, off resonance", "program": "The DFT code, with our own scripts for the modes, their symmetries and their areas", "known_error": "In our tests on 40 insulators, half of 110 measured Raman lines were met within 1.4%, and nine in ten within 7%; none of those crystals had an imaginary mode at Γ."}, "notes": ["Strongest means of largest area. Widths aren't calculated, and a narrow line may stand taller."], "caution": "Some of these results are doubtful; see the notes after them.", "values": {"lines_allowed_by_symmetry": 4, "strongest_line_cm-1": null, "strongest_line_percent_of_area": null, "strongest_line_efficiency_1e-9_per_cm_per_sr": null, "total_efficiency_1e-9_per_cm_per_sr": null, "lines": [{"frequency_cm-1": 61, "symmetry": "Eg", "area_percent_of_strongest": null, "kinetic_energy_and_motion": "Ba 100%"}, {"frequency_cm-1": 81, "symmetry": "Eg", "area_percent_of_strongest": null, "kinetic_energy_and_motion": "As 100%"}, {"frequency_cm-1": 97, "symmetry": "A1g", "area_percent_of_strongest": null, "kinetic_energy_and_motion": "Ba 99%"}, {"frequency_cm-1": 147, "symmetry": "A1g", "area_percent_of_strongest": null, "kinetic_energy_and_motion": "As 99%"}], "optical_modes_by_where_symmetry_allows_them": {"Raman": "2A1g + 2Eg", "infrared": "3A2u + 4Eu", "neither Raman nor infrared": "B2u"}, "mean_electronic_permittivity": 7.67}, "structure": {"cell": {"a": 5.135, "c": 17.232}, "sites": [["Ba", "4c", 0, 0.5, 0], ["Ba", "4e", 0, 0, 0.1751], ["As", "4e", 0, 0, 0.3641], ["O", "2a", 0, 0, 0]], "relaxed_in": "r²SCAN+rVV10", "starting_structure": "a calculated one from the Materials Project"}, "ground_state": {"method": "r²SCAN+rVV10", "program": "dft", "energy_above_hull_meV_per_atom": 0, "magnetic_order": "none"}, "notes_on_the_results": {"notes": ["By the unsettled areas, the line of largest area, at 61 cm⁻¹ and of symmetry Eg, has an efficiency of 937 × 10⁻⁹ per cm and steradian, and 45% of the area of all the lines. Together, they have 2087 × 10⁻⁹ per cm and steradian.", "No strongest line or area counts as a value, since the structure is unstable as calculated.", "For the three strongest lines by the unsettled areas, the sites with at least 15% of the kinetic energy are: Ba2 (100%) in the Eg line at 61 cm⁻¹; Ba2 (99%) in the A1g line at 97 cm⁻¹; As (100%) in the Eg line at 81 cm⁻¹. An element's sites are numbered in the structure's order.", "With a least direct gap of only 0.93 eV in r²SCAN+rVV10, the Raman strengths are rough, and in our test a gap of 1.2 eV gave ZnO the wrong strongest line. They grow fast as a gap narrows, so any error in the gap shows in them, and a laser of 2.33 eV that is near the real gap, or above it, gives other strengths, by resonance.", "An imaginary frequency means that in r²SCAN+rVV10 the crystal would distort along that vibration. Moving the atoms along the vibration at 93i cm⁻¹ would lower the space group to I4mm.", "An imaginary mode, A2u at 93i cm⁻¹, isn't Raman-active, and so isn't among the lines.", "Its harmonic spectrum, by frozen waves, has a mode of 94i cm⁻¹ at Γ, so the crystal may distort at 0 K, and all of this is for the undistorted structure.", "The remaining notes are on the crystal's structure and ground state.", "At its size, the gap in r²SCAN+rVV10 is typically 20 to 40% too narrow, by our tests, and can be under half the real one."]}, "run_times": {"this_property": ["r²SCAN+rVV10 finite-difference Γ-point phonons with their ground state (7 atoms, 100 k-points): 24 s on 16 vCPUs (AMD EPYC).", "r²SCAN DFPT permittivity and Born charges with their ground state (7 atoms, 100 k-points, 11×11×11 k-mesh for the density and further k-points of its own for the field's response): 51 s on 16 vCPUs (AMD EPYC).", "r²SCAN DFPT Raman tensors and χ⁽²⁾ with their ground state (7 atoms, 5×5×5 k-mesh, 12×12×12 k-mesh for the density and further k-points of its own for the field's response): 3.8 min on 16 vCPUs (AMD EPYC).", "Together these used 81 vCPU-minutes."]}}